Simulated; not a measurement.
{"formula": "NiScGaO4", "space_group": "Imma", "property": "relaxed structure and formation energy", "method": {"name": "r²SCAN+U (U = 2.4 eV on Ni)", "program": "dft", "known_error": "On oxides and halides with a U in our tests, it missed measured formation enthalpies by 0.03 eV per atom and volumes by 1% on average. Its competing phases and elements may have used one too. Put on one zero, their energies agreed within 0.13 meV per atom in nine of ten, but about one magnetic run in fifty ended in another state."}, "notes": ["A learned potential took the relaxation's first steps, and DFT finished it. No distortion of lower symmetry was looked for, except any that an order of spins or orbitals brings, so the crystal may be unstable against one.", "The hull is built from a list of measured and predicted phases of these elements, in the same method. Most of those were relaxed by a learned potential and then loosely by DFT, which in a few left the potential's cell as it was.", "The energies of the metals with a U, and of O₂, F₂ and Cl₂, each have a shift that is fitted to measured formation enthalpies.", "A label such as O1 counts that element's sites, in the structure's order.", "Our list of phases has no other structure of this formula, so none was compared.", "Its gap is called direct or indirect in the zone of the magnetic cell, which is twice as large as the crystal's primitive cell and folds its bands.", "In our tests on oxides of divalent Mn or Ni, the gap in r²SCAN with a U was mostly too narrow, by up to 1.8 eV.", "r²SCAN+U can choose the wrong magnetic order, or give one to a crystal that really has none."], "values": {"formation_energy_eV_per_atom": -2.532, "energy_above_hull_meV_per_atom": 29, "band_gap_eV": 2.95, "gap_is_direct": true, "least_direct_gap_eV": 2.95, "density_g_per_cm3": 5.2, "volume_Å3_per_atom": 10.82, "magnetic_order": "antiferromagnetic", "kind_of_order_is_decided_in_this_method": true, "net_moment_μB_per_formula_unit": 0.0, "dimensions_of_bonding": 3, "is_polar": false, "nearest_neighbours_Å": {"Ga–O": 1.87, "Ni–O": 2.08, "Sc–O": 2.09}, "neighbours": {"Ni": "6 O (2 at 2.08 and 4 at 2.10 Å) [NiO₆ octahedron]", "Sc": "6 O at 2.09 Å [ScO₆ octahedron, angles 87 to 93°]", "Ga": "4 O at 1.87 Å [GaO₄ tetrahedron]", "O1": "1 Ga at 1.87 Å, 1 Sc at 2.09 Å and 2 Ni at 2.10 Å", "O2": "1 Ga at 1.87 Å, 1 Ni at 2.08 Å and 2 Sc at 2.09 Å"}, "shortest_distances_of_other_pairs_Å": {"Ni–Ni": 2.96, "Ni–Sc": 2.99, "Sc–Sc": 3.04, "Sc–Ga": 3.48, "Ni–Ga": 3.49, "Ga–Ga": 3.61}, "lowest_mixture_of_other_formulas": [{"formula": "NiGa2O4", "space_group": "P4_122", "share_of_atoms": 0.5, "formation_energy_eV_per_atom": -1.951, "structure_is_from": "OQMD"}, {"formula": "Sc2O3", "space_group": "Ia-3", "share_of_atoms": 0.357, "formation_energy_eV_per_atom": -3.946, "structure_is_from": "the Materials Project"}, {"formula": "NiO", "space_group": "Fm-3m", "share_of_atoms": 0.143, "formation_energy_eV_per_atom": -1.234, "structure_is_from": "the Materials Project"}], "energy_above_that_mixture_meV_per_atom": 29}, "structure": {"cell": {"a": 5.93, "b": 6.087, "c": 8.394}, "sites": [["Ni", "4c", 0.25, 0.25, 0.25], ["Sc", "4a", 0, 0, 0], ["Ga", "4e", 0, 0.25, 0.6269], ["O", "8h", 0, 0.0063, 0.2493], ["O", "8i", 0.2421, 0.25, 0.0017]], "relaxed_in": "r²SCAN+U (U = 2.4 eV on Ni)", "before_relaxation": {"source": "a calculated one from the Alexandria database", "space_group": "Imma", "cell": {"a": 5.989, "b": 6.137, "c": 8.486}, "sites": [["Ni", "4c", 0.25, 0.25, 0.25], ["Sc", "4a", 0, 0, 0], ["Ga", "4e", 0, 0.25, 0.6273], ["O", "8h", 0, 0.0068, 0.2483], ["O", "8i", 0.2415, 0.25, 0.0019]]}}, "notes_on_the_results": {"notes": ["Through its 6 O, Ni shares edges with 2 Ni and 4 Sc, and corners with 6 Ga. Through its 6 O, Sc shares edges with 4 Ni and 2 Sc, and corners with 6 Ga. Through its 4 O, Ga shares corners with 6 Ni and 6 Sc.", "The formation energy is relative to Ni's fitted energy, hcp Sc (ferromagnetic in r²SCAN, unlike the real metal; the moments lower that metal by about 40 meV per Sc atom), α-Ga and O₂'s fitted energy.", "Occupations of the d shells' natural orbitals, out of 1 for each spin, with U = 2.4 eV on Ni: Ni, majority 1.00 × 4, 0.99 and minority 1.00, 0.99 × 2, 0.15 × 2."]}, "run_times": {"relaxation_and_ground_state": ["The learned potential PET-OMat, first guess at the structure, which DFT may not use (14 atoms): 9 s on 4 vCPUs (AMD EPYC).", "r²SCAN+U single point, 11 runs: from 6 s (14 atoms, 48 k-points, light settings) to 33 s (28 atoms, 24 k-points, spin-polarised, light settings) on 4 vCPUs (AMD EPYC), summing to 2.7 min.", "r²SCAN+U single point, 4 runs (spin-polarised): from 12 s (56 atoms, 12 k-points, light settings) to 20 s (28 atoms, 144 k-points) on 16 vCPUs (AMD EPYC), summing to 66 s.", "r²SCAN+U relaxation (14 atoms, 4×4×4 k-mesh, spin-polarised, 5 steps): 10 s on 16 vCPUs (AMD EPYC).", "r²SCAN+U single point with band energies, 2 runs (28 atoms, 144 k-points, spin-polarised): 31 s (bands at 8 k-points) and 45 s (bands at 72 k-points) on 16 vCPUs (AMD EPYC).", "Together these used 52 vCPU-minutes."]}}